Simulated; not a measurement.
{"formula": "ScPdZnGa", "space_group": "F-43m", "property": "relaxed structure and formation energy", "method": {"name": "r²SCAN", "program": "dft", "known_error": "On alloys and other crystals with few anions or none in our tests, it missed measured formation enthalpies by 0.05 eV per atom and volumes by 1.5% on average. Its competing phases and elements may have used any of our builds. Put on one zero, their energies agreed within 0.13 meV per atom in nine of ten, but about one magnetic run in fifty ended in another state."}, "notes": ["A learned potential took the relaxation's first steps, and DFT finished it. No distortion of lower symmetry was looked for, except any that an order of spins or orbitals brings, so the crystal may be unstable against one.", "The hull is built from a list of measured and predicted phases of these elements, in the same method. Most of those were relaxed by a learned potential and then loosely by DFT, which in a few left the potential's cell as it was.", "In our tests the cohesive energies of 22 transition metals missed by 0.4 eV per atom on average, and a compound carries its elements' errors in proportion.", "The states at the Fermi level are averaged over about 0.1 eV.", "Our list of phases has no other structure of this formula, so none was compared."], "values": {"formation_energy_eV_per_atom": -0.621, "energy_above_hull_meV_per_atom": 93, "cohesive_energy_eV_per_atom": 3.73, "band_gap_eV": 0.0, "states_at_fermi_level_per_eV_per_atom": 0.36, "unenhanced_sommerfeld_coefficient_mJ_per_K2_per_mol_of_atoms": 0.86, "density_g_per_cm3": 7.48, "volume_Å3_per_atom": 15.89, "magnetic_order": "none", "dimensions_of_bonding": 3, "is_polar": false, "nearest_neighbours_Å": {"Pd–Ga": 2.74, "Sc–Pd": 2.74, "Sc–Zn": 2.74}, "neighbours": {"Sc": "4 Pd at 2.74 Å, 4 Zn at 2.74 Å and 6 Ga at 3.17 Å", "Pd": "4 Sc at 2.74 Å, 4 Ga at 2.74 Å and 6 Zn at 3.17 Å", "Zn": "4 Sc at 2.74 Å, 4 Ga at 2.74 Å and 6 Pd at 3.17 Å", "Ga": "4 Pd at 2.74 Å, 4 Zn at 2.74 Å and 6 Sc at 3.17 Å"}, "lowest_mixture_of_other_formulas": [{"formula": "ScPdGa", "space_group": "Pnma", "share_of_atoms": 0.375, "formation_energy_eV_per_atom": -0.892, "structure_is_from": "the Materials Project"}, {"formula": "ScZnGa", "space_group": "P6_3mc", "share_of_atoms": 0.375, "formation_energy_eV_per_atom": -0.617, "structure_is_from": "our own calculations"}, {"formula": "PdZn", "space_group": "P4/mmm", "share_of_atoms": 0.25, "formation_energy_eV_per_atom": -0.596, "structure_is_from": "the Materials Project"}], "energy_above_that_mixture_meV_per_atom": 93}, "structure": {"cell": {"a": 6.335}, "sites": [["Sc", "4a", 0, 0, 0], ["Pd", "4c", 0.25, 0.25, 0.25], ["Zn", "4d", 0.75, 0.75, 0.75], ["Ga", "4b", 0.5, 0.5, 0.5]], "relaxed_in": "r²SCAN", "before_relaxation": {"source": "a calculated one from the Alexandria database", "space_group": "F-43m", "cell": {"a": 6.393}, "sites": [["Sc", "4a", 0, 0, 0], ["Pd", "4c", 0.25, 0.25, 0.25], ["Zn", "4d", 0.75, 0.75, 0.75], ["Ga", "4b", 0.5, 0.5, 0.5]]}}, "notes_on_the_results": {"notes": ["The formation energy is relative to hcp Sc (ferromagnetic in r²SCAN, unlike the real metal; the moments lower that metal by about 40 meV per Sc atom), fcc Pd (ferromagnetic in r²SCAN, unlike the real metal; the moments lower that metal by about 10 meV per Pd atom), hcp Zn and α-Ga.", "No lower state came from starting with parallel spins."]}, "run_times": {"relaxation_and_ground_state": ["The learned potential PET-MAD, first guess at the structure, which DFT may not use (4 atoms): 12 s on 4 vCPUs (Intel Xeon).", "r²SCAN single point, 4 runs (4 atoms): from 7 s (5×5×5 k-mesh, spin-polarised) to 8 s (8×8×8 k-mesh, spin-polarised, light settings) on 4 vCPUs (Intel Xeon), summing to 29 s.", "r²SCAN relaxation, 2 runs (4 atoms, 4 steps): 10 s (9×9×9 k-mesh) and 23 s (15×15×15 k-mesh) on 4 vCPUs (Intel Xeon).", "r²SCAN single point with band energies (4 atoms, 9×9×9 k-mesh, bands at 132 k-points): 12 s on 4 vCPUs (Intel Xeon).", "Together these used 5.7 vCPU-minutes."]}}